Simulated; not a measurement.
{"formula": "LaInSb2", "space_group": "P4/mmm", "property": "band gap", "method": {"name": "HSE06, without phonons or spin–orbit coupling", "program": "dft", "known_error": "In our tests HSE06 closed several narrow gaps, of up to 0.3 eV, and an optical one of 0.75 eV. A zero can also be false where the real crystal has a lower symmetry."}, "values": {"band_gap_eV": 0.0, "band_gap_with_spin_orbit_eV": null}, "structure": {"cell": {"a": 4.979, "c": 4.454}, "sites": [["La", "1a", 0, 0, 0], ["In", "1c", 0.5, 0.5, 0], ["Sb", "2e", 0, 0.5, 0.5]], "relaxed_in": "r²SCAN+rVV10", "starting_structure": "a calculated one from the Alexandria database"}, "ground_state": {"method": "r²SCAN+rVV10", "program": "dft", "energy_above_hull_meV_per_atom": 139, "band_gap_eV": 0.0, "band_gap_with_spin_orbit_eV": 0.0, "magnetic_order": "none"}, "notes_on_the_results": {"notes": ["HSE06 with spin–orbit coupling wasn't run, since so plain a metal would have no gap with it either."]}, "run_times": {"this_property": ["HSE06 single point with band energies (4 atoms, 128 k-points, bands at 4 k-points): 13 s on 16 vCPUs (AMD EPYC)."]}}